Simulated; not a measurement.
{"formula": "ThCr2Ge2", "space_group": "I4/mmm", "property": "surface energy and work function", "of": {"face": "(0 0 1)", "termination": "half a plane of Th, with Ge at 1.26 Å beneath it as cut"}, "method": {"name": "r²SCAN on a slab", "program": "dft", "known_error": "In our r²SCAN tests on four faces of Fe and Ni, work functions were 0.25 to 1.0 eV too low, and Fe's mean surface energy matched measurement; other magnets' are untested."}, "notes": ["The slab was started in the crystal's magnetic order, and no other was tried at the face.", "The surface stress is rough: in our test on one face of a metal, it went from 0.8 to 1.9 N/m with the mesh and the thickness.", "The moments are sizes, for each element's outermost atoms, however deep those lie. Each is within a sphere whose radius is about 0.4 of its atom's shortest bond, so a change in that bond at the face changes the value by that alone.", "The cut leaves half of one plane on each side, and a face that ends in a whole plane can have very different values.", "The cut breaks 22.7 Th–Cr (3.41 Å), 22.7 Th–Ge (3.22 Å) and 5.7 Ge–Ge (2.51 Å) bonds per nm², for the two new faces together.", "The slab is bare and stoichiometric. A learned potential (PET-OMat) chose its cut and starting positions, from which r²SCAN relaxed it. A reconstruction may have been missed, and no other thickness was tried.", "The values leave out spin–orbit coupling.", "The remaining notes are on the crystal's structure and ground state.", "r²SCAN can give a metal moments that are too large, or that the real one lacks, and can choose the wrong order.", "r²SCAN's large moments on Cr made several metals' volumes over 5% too large in our tests."], "values": {"surface_energy_J_per_m2": 1.69, "work_function_eV": 2.9, "tensile_surface_stress_averaged_over_directions_N_per_m": 0.9, "outer_atoms_move_out_from_slab_middle_A": {"Th": -0.43}, "moment_within_spheres_of_topmost_atoms_μB": {"Cr": 3.18}, "their_moment_within_spheres_in_the_crystal_μB": {"Cr": 3.17}}, "structure": {"cell": {"a": 4.197, "c": 10.775}, "sites": [["Th", "2a", 0, 0, 0], ["Cr", "4d", 0, 0.5, 0.25], ["Ge", "4e", 0, 0, 0.3835]], "relaxed_in": "r²SCAN", "starting_structure": "a calculated one from the Materials Project", "slab": {"atoms": 20, "thickness_A": 10.8, "surface_cell": {"a": 4.2, "b": 8.39, "gamma": 90.0}}}, "ground_state": {"method": "r²SCAN", "program": "dft", "energy_above_hull_meV_per_atom": 0, "magnetic_order": "antiferromagnetic"}, "notes_on_the_results": {"notes": ["Another cut of this face gives 1.88 J/m², as the mean of its two sides."]}, "run_times": {"this_property": ["The learned potential PET-OMat, first guess at the structure, which DFT may not use (5 atoms): 8 s on 4 vCPUs (Intel Xeon).", "The learned potential PET-OMat, screening and relaxations of candidate slabs, 3 runs (at most 96 atoms): from 24 s (1 face) to 2.7 min (13 faces) on 16 vCPUs, summing to 3.8 min.", "r²SCAN relaxation in a fixed cell, 5 runs (spin-polarised, cell with vacuum): from 15 s (10 atoms, 81 k-points, 4 steps) to 4.2 min (20 atoms, 45 k-points, 7 steps) on 16 vCPUs, summing to 11 min.", "r²SCAN single point, 10 runs (spin-polarised): from 16 s (5 atoms, 13×13×13 k-mesh) to 6.2 min (30 atoms, 65 k-points, cell with vacuum) on 16 vCPUs, summing to 19 min.", "Together these used 9.0 vCPU-hours.", "These runs were for 5 cuts of its faces together."]}}